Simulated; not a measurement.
{"formula": "Cs2AgAu", "space_group": "Amm2", "property": "relaxed structure and formation energy", "method": {"name": "r²SCAN", "program": "our DFT code", "known_error": "On alloys and other crystals with few anions or none in our tests, it missed measured formation enthalpies by 0.05 eV per atom and volumes by 1.5% on average. Its competing phases and elements may have used any of our builds. Put on one zero, their energies agreed within 0.13 meV per atom in nine of ten, but about one magnetic run in fifty ended in another state."}, "notes": ["A learned potential took the relaxation's first steps, and DFT finished it. No distortion of lower symmetry was looked for, except any that an order of spins or orbitals brings, so the crystal may be unstable against one.", "The values with spin–orbit coupling rest on a further run, with no atom moved. All the others leave it out. In our tests on six compounds, our DFT code and VASP differed by 0.01 eV per atom on average in the coupling's effect on the formation energy.", "The hull is built from a list of measured and predicted phases of these elements, in the same method. Most of those were relaxed by a learned potential and then loosely by DFT, which in a few left the potential's cell as it was.", "In our tests the cohesive energies of 22 transition metals missed by 0.4 eV per atom on average, and a compound carries its elements' errors in proportion.", "A label such as Cs1 counts that element's sites, in the structure's order.", "The formation energy is relative to bcc Cs, fcc Ag and fcc Au."], "caution": "Some of these results are doubtful; see the notes after them.", "structure": {"cell": {"a": 5.026, "b": 5.206, "c": 12.849}, "sites": [["Cs", "2a", 0, 0, 0], ["Cs", "2b", 0.5, 0, 0.2857], ["Ag", "2a", 0, 0, 0.6926], ["Au", "2b", 0.5, 0, 0.5886]], "relaxed_in": "r²SCAN", "before_relaxation": {"source": "a calculated one from the Alexandria database", "space_group": "Amm2", "cell": {"a": 5.12, "b": 5.243, "c": 12.988}, "sites": [["Cs", "2a", 0, 0, 0], ["Cs", "2b", 0.5, 0, 0.2854], ["Ag", "2a", 0, 0, 0.6952], ["Au", "2b", 0.5, 0, 0.5875]]}}, "values": {"formation_energy_eV_per_atom": -0.165, "energy_above_hull_meV_per_atom": 24, "cohesive_energy_eV_per_atom": 2.08, "band_gap_eV": 0.0, "states_at_fermi_level_per_eV_per_atom": 0.05, "unenhanced_sommerfeld_coefficient_mJ_per_K2_per_mol_of_atoms": 0.11, "density_g_per_cm3": 5.64, "volume_Å3_per_atom": 42.03, "magnetic_order": "none", "formation_energy_with_spin_orbit_eV_per_atom": -0.146, "band_gap_with_spin_orbit_eV": 0.0, "states_at_fermi_level_with_spin_orbit_per_eV_per_atom": 0.06, "dimensions_of_bonding": 3, "is_polar": true, "nearest_neighbours_Å": {"Ag–Au": 2.85, "Cs–Ag": 3.59, "Cs–Au": 3.63}, "neighbours": {"Cs1": "3 Ag (2 at 3.59 and 1 at 3.95 Å), 4 Au at 3.79 Å and 6 Cs (2 at 4.45 and 4 at 4.55 Å)", "Cs2": "3 Au (2 at 3.63 and 1 at 3.89 Å), 4 Ag at 3.81 Å and 6 Cs (2 at 4.45 and 4 at 4.55 Å)", "Ag": "2 Au at 2.85 Å (124° apart) and 7 Cs (2 at 3.59, 4 at 3.81 and 1 at 3.95 Å)", "Au": "2 Ag at 2.85 Å (124° apart) and 7 Cs (2 at 3.63, 4 at 3.79 and 1 at 3.89 Å)"}, "lowest_mixture_of_other_formulas": [{"formula": "Cs5Au4", "space_group": "Pnma", "share_of_atoms": 0.562, "formation_energy_eV_per_atom": -0.335, "structure_is_by_analogy": true}, {"formula": "Ag", "share_of_atoms": 0.25}, {"formula": "Cs", "share_of_atoms": 0.188}], "energy_above_that_mixture_meV_per_atom": 24}, "notes_on_the_results": {"notes": ["The states at the Fermi level are averaged over about 0.1 eV. Its bands overlap so little that this average may be what gives it most of them, so they and the Sommerfeld coefficient are only rough.", "Learned potentials relaxed some other structures of this formula and put them higher, and DFT didn't calculate them, so one may still be lower. The nearest is in space group Fm-3m, and is estimated to lie about 35 meV per atom higher.", "The relaxed crystal is itself among the listed phases, one from Alexandria.", "No moments survive from a start with parallel spins.", "It has no gap, as the valence and conduction bands overlap, by at least 0.14 eV.", "With spin–orbit coupling it has no gap, as the valence and conduction bands overlap by at least 0.24 eV. Without it there is none, as they overlap by at least 0.14 eV. The two overlaps come from different k-points, so a change in them needn't all be the coupling's.", "Its bands, in r²SCAN, touch or overlap only slightly, and that functional can close a real gap."]}, "run_times": {"relaxation_and_ground_state": ["The learned potential PET-MAD, first guess at the structure, which DFT may not use (4 atoms): 13 s on 4 vCPUs (AMD EPYC).", "Our DFT code, r²SCAN single point, 4 runs (4 atoms): from 8 s (80 k-points, light settings) to 15 s (75 k-points, spin-polarised) on 4 vCPUs (Intel Xeon), summing to 47 s.", "Our DFT code, r²SCAN relaxation, 2 runs (4 atoms): 17 s (120 k-points, 6 steps) and 41 s (216 k-points, 5 steps) on 4 vCPUs (Intel Xeon).", "Our DFT code, r²SCAN single point with band energies, 4 runs (4 atoms, 144 k-points): from 9 s (bands at 14 k-points) to 30 s (bands at 148 k-points) on 4 vCPUs, summing to 66 s.", "Our DFT code, r²SCAN single point with band energies (4 atoms, 144 k-points, bands at 732 k-points): 20 s on 16 vCPUs (Intel Xeon).", "Our DFT code, r²SCAN single point with density of states (4 atoms, 864 k-points): 77 s on 4 vCPUs (Intel Xeon).", "Our DFT code, r²SCAN+SOC single point with density of states (4 atoms, 864 k-points): 45 s on 16 vCPUs (Intel Xeon).", "Our DFT code, r²SCAN+SOC single point with band energies (4 atoms, 864 k-points, bands at 14 k-points): 20 s on 16 vCPUs (AMD EPYC).", "Together these used 40 vCPU-minutes."]}}